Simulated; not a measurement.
{"formula": "Rb3AcNp2Te6", "space_group": "C2/m", "property": "a calculation that gave no result", "of": {"calculation": "a calculation of field gradients", "settings": {"element": "Rb", "spin_orbit": false}}, "method": {"name": "a calculation of field gradients, for the crystal as relaxed in r²SCAN+rVV10", "program": "dft"}, "notes": ["The remaining notes are on the crystal's structure and ground state.", "A partly filled 5f shell has several states in r²SCAN, and a calculation can end in one that is up to 0.1 eV per atom above the lowest, with another gap and another ranking of the magnetic orders.", "The ground state's moments on neptunium are the spins alone, without the orbital moments that spin–orbit coupling brings. The real moments on neptunium, and their order, may be quite different, or they may vanish.", "Spin–orbit coupling, which is left out, splits the 5f bands of neptunium, and may change the band gap markedly.", "With moments on an open 5f shell, the gap in r²SCAN+rVV10 was typically one to two thirds of HSE06's in our tests, both without spin–orbit coupling, which may narrow them.", "r²SCAN+rVV10 can choose the wrong magnetic order, or give one to a crystal that really has none."], "caution": "The crystal's structure or ground state is in some doubt; see the notes after the results.", "structure": {"cell": {"a": 8.119, "b": 14.094, "c": 8.865, "beta": 107.95}, "sites": [["Rb", "2a", 0, 0, 0], ["Rb", "4g", 0, 0.3369, 0], ["Ac", "2d", 0, 0.5, 0.5], ["Np", "4h", 0, 0.1673, 0.5], ["Te", "4i", 0.2234, 0, 0.7085], ["Te", "8j", 0.243, 0.3275, 0.7103]], "relaxed_in": "r²SCAN+rVV10", "starting_structure": "a calculated one from the Alexandria database"}, "ground_state": {"method": "r²SCAN+rVV10", "program": "dft", "energy_above_hull_meV_per_atom": 5, "magnetic_order": "ferromagnetic", "kind_of_order_is_decided_in_this_method": false}, "notes_on_the_results": {"notes": ["The electrons settled in another state when they were calculated again.", "The remaining notes are on the crystal's structure and ground state.", "The magnetic order is undecided, since the states that were compared may fill their orbitals differently.", "The gap depends on the magnetic order: on the k-points of the final runs in r²SCAN+rVV10, an order with opposed spins at +2.2 meV per Np has a gap about 0.3 eV wider than the given order's."]}, "run_times": {"this_calculation": ["r²SCAN+rVV10 single point with electric field gradients, 2 runs (12 atoms, 128 k-points, spin-polarised): 92 to 93 s each on 16 vCPUs (Intel Xeon)."]}}